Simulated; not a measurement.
{"formula": "BaB12H12", "space_group": "P31c", "property": "electric field gradients and quadrupole couplings", "method": {"name": "r²SCAN", "program": "dft", "known_error": "In our tests on 74 crystals, 83 quadrupole couplings of various elements lay typically 10% from the measured ones, and within 25% four times in five, though small ones can be far off."}, "notes": ["The gradients are for atoms at rest. Vzz is the tensor's principal value of largest size. A coupling is the size of eQVzz/h, for the isotope's tabulated quadrupole moment Q (Stone, IAEA, INDC(NDS)-0833, 2021). A site's number counts its element's sites in the structure's order.", "Our tests had no ²H.", "The remaining notes are on the crystal's structure and ground state.", "The gap in r²SCAN is typically 20 to 30% too narrow, by our tests."], "values": {"sites": {"Ba": {"Vzz_1e21_V_per_m2": -2.33, "asymmetry": 0.0, "isotope": "137Ba", "quadrupole_coupling_size_MHz": 13.3, "highest_NQR_line_MHz": 6.65}, "B1": {"Vzz_1e21_V_per_m2": -0.69, "asymmetry": 0.12, "Vzz_axis": "towards a neighbouring H", "isotope": "11B", "quadrupole_coupling_size_MHz": 0.679, "highest_NQR_line_MHz": 0.34}, "B2": {"Vzz_1e21_V_per_m2": -0.84, "asymmetry": 0.13, "Vzz_axis": "towards a neighbouring H", "isotope": "11B", "quadrupole_coupling_size_MHz": 0.827, "highest_NQR_line_MHz": 0.415}, "B3": {"Vzz_1e21_V_per_m2": -0.72, "asymmetry": 0.14, "Vzz_axis": "towards a neighbouring H", "isotope": "11B", "quadrupole_coupling_size_MHz": 0.703, "highest_NQR_line_MHz": 0.353}, "B4": {"Vzz_1e21_V_per_m2": -0.71, "asymmetry": 0.06, "Vzz_axis": "towards a neighbouring H", "isotope": "11B", "quadrupole_coupling_size_MHz": 0.694, "highest_NQR_line_MHz": 0.347}, "H1": {"Vzz_1e21_V_per_m2": 1.95, "asymmetry": 0.05, "isotope": "2H", "quadrupole_coupling_size_MHz": 0.135, "highest_NQR_line_MHz": 0.103}, "H2": {"Vzz_1e21_V_per_m2": 1.95, "asymmetry": 0.07, "isotope": "2H", "quadrupole_coupling_size_MHz": 0.134, "highest_NQR_line_MHz": 0.103}, "H3": {"Vzz_1e21_V_per_m2": 1.96, "asymmetry": 0.08, "isotope": "2H", "quadrupole_coupling_size_MHz": 0.135, "highest_NQR_line_MHz": 0.104}, "H4": {"Vzz_1e21_V_per_m2": 1.95, "asymmetry": 0.07, "isotope": "2H", "quadrupole_coupling_size_MHz": 0.135, "highest_NQR_line_MHz": 0.103}}}, "structure": {"cell": {"a": 7.292, "c": 11.776}, "sites": [["Ba", "2b", "1/3", "2/3", -0.0003], ["B", "6c", 0.0848, 0.4711, 0.3477], ["B", "6c", 0.1365, 0.7194, 0.4023], ["B", "6c", 0.1797, 0.5448, 0.4887], ["B", "6c", 0.2121, 0.6998, 0.2613], ["H", "6c", 0.0016, 0.7596, 0.9223], ["H", "6c", 0.0739, 0.4586, 0.5706], ["H", "6c", 0.0902, 0.4223, 0.8249], ["H", "6c", 0.1243, 0.7243, 0.1816]], "relaxed_in": "r²SCAN", "starting_structure": "a calculated one from the Materials Project"}, "ground_state": {"method": "r²SCAN", "program": "dft", "energy_above_hull_meV_per_atom": 0, "magnetic_order": "none"}, "notes_on_the_results": {"notes": ["By Löwdin's projections, B2's p orbital along the axis of Vzz holds 0.95 electrons, and the two across it 0.74 each on average; B3's p orbital along the axis of Vzz holds 0.94 electrons, and the two across it 0.74 each on average; B4's p orbital along the axis of Vzz holds 0.94 electrons, and the two across it 0.74 each on average. These counts move charge from anions to cations, so they compare only between sites with like neighbours, and to about 0.03 electron. In our tests such counts followed large changes of a gradient, but not always those of about 10%."]}, "run_times": {"this_property": ["r²SCAN single point with electric field gradients (50 atoms, 81 k-points): 10 s on 16 vCPUs (AMD EPYC).", "r²SCAN single point (50 atoms, 81 k-points): 16 s on 16 vCPUs (AMD EPYC).", "Together these used 6.9 vCPU-minutes."]}}